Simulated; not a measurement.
{"formula": "BaPdSi", "space_group": "P2_13", "property": "vacancy", "of": {"defect": "Ba vacancy", "charge": 0}, "method": {"name": "r²SCAN supercell, relaxed in a fixed cell", "program": "dft", "known_error": "In 25 pure metals the vacancy's energy was 0.3 eV from the measured one on average and up to 1.1 eV off; no alloy or metallic compound was checked, and of magnetic compounds only two oxides, whose O vacancies were 0.3 and 0.9 eV too high."}, "notes": ["It is in a supercell of 48 atoms that repeats every 11.6 Å.", "In the compound the chemical potential of Ba is at most its element's, and wherever it is lower, the vacancy costs less by as much."], "caution": "The crystal's structure or ground state is in some doubt; see the notes after the results.", "values": {"formation_energy_with_its_atom_put_in_its_element_eV": 3.33, "the_same_with_no_atom_moved_eV": 3.51, "element_as": "bcc Ba (space group Im-3m)", "change_of_net_moment_muB": 0.0}, "structure": {"cell": {"a": 6.702}, "sites": [["Ba", "4a", 0.1132, 0.1132, 0.1132], ["Pd", "4a", 0.845, 0.845, 0.845], ["Si", "4a", 0.4047, 0.4047, 0.4047]], "relaxed_in": "r²SCAN", "starting_structure": "a calculated one from the Materials Project"}, "ground_state": {"method": "r²SCAN", "program": "dft", "energy_above_hull_meV_per_atom": 0, "magnetic_order": "none"}, "notes_on_the_results": {"notes": ["Relaxing moves the nearest atoms: 4 Pd by between 0.09 Å inwards and 0.03 Å outwards; 4 Si by between 0.10 Å inwards and 0.03 Å outwards.", "A learned potential (PET-OMat) gave DFT its first guess, and found no other low minimum by pushing the atoms around this vacancy.", "The remaining notes are on the crystal's structure and ground state.", "Learned potentials relaxed some other structures of this formula and put them higher, and DFT didn't calculate them, so one may still be lower."]}, "run_times": {"this_property": ["The learned potential PET-OMat, relaxations of a supercell with a vacancy (47 atoms, 1 defect position): 33 s on 16 vCPUs (AMD EPYC).", "r²SCAN relaxation in a fixed cell, 2 runs (3×3×3 k-mesh, 4 steps): 20 s (47 atoms) and 30 s (48 atoms) on 16 vCPUs.", "r²SCAN single point, 4 runs (47 atoms): from 13 s (3×3×3 k-mesh) to 2.7 min (5×5×5 k-mesh) on 16 vCPUs, summing to 4.7 min.", "r²SCAN single point, 2 runs (12 atoms): 19 s (108 k-points) and 50 s (500 k-points) on 4 vCPUs (Intel Xeon).", "Together these used 1.7 vCPU-hours.", "Its runs, timed or not, include those on the perfect crystal, but not any shared ones behind its element's energy."]}}